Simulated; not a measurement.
{"formula": "CuMoO3F2", "space_group": "P2_1/m", "property": "shifts of the vibrations at Γ with pressure", "method": {"name": "harmonic modes at Γ, from force constants by displacements in r²SCAN, in cells with 2% less and more volume, with the shape and atoms relaxed, in the same magnetic order", "program": "The DFT code, with our own scripts for the modes and their slopes", "known_error": "We haven't tested a magnet's slopes against measurement, but in 14 insulators without moments, half of 62 measured slopes, all under 10 cm⁻¹ per GPa, were met within 0.4."}, "notes": ["A Grüneisen parameter is −d ln ν/d ln V, and a slope is that times the frequency over the bulk modulus, both at zero pressure and 0 K.", "Under 50 cm⁻¹ neither a Grüneisen parameter nor a slope counts as a value, since a small error in the forces can change them much.", "In our tests, two codes' Grüneisen parameters differed by up to 0.15 for lines above 170 cm⁻¹, and mostly by up to 0.4 for those from 90 to 150, and none under 90 was compared. For a line near 90 cm⁻¹ that pressure softens fast, they were −5.9 and −4.4.", "Polar modes are taken at their transverse frequencies.", "The cell's angles change too, so the axes' changes needn't add up to the volume's.", "The remaining notes are on the crystal's structure and ground state.", "r²SCAN can choose the wrong magnetic order, or give one to a crystal that really has none."], "caution": "Some of these results are doubtful; see the notes after them.", "values": {"highest_mode_slope_cm-1_per_GPa": 4.5, "highest_mode_gruneisen_parameter": 0.33, "least_gruneisen_parameter_of_modes_from_50_cm-1": -0.51, "modes": [{"frequency_cm-1": 44, "symmetry": "Bg", "allowed_in": "Raman", "gruneisen_parameter": null, "slope_cm-1_per_GPa": null, "kinetic_energy_and_motion": "O 50%, F 34%, Mo 17%"}, {"frequency_cm-1": 67, "symmetry": "Ag", "allowed_in": "Raman", "gruneisen_parameter": 2.3, "slope_cm-1_per_GPa": 2.1, "kinetic_energy_and_motion": "Mo 86%"}, {"frequency_cm-1": 83, "symmetry": "Au", "allowed_in": "infrared", "gruneisen_parameter": -0.5, "slope_cm-1_per_GPa": -0.5, "kinetic_energy_and_motion": "Cu 64%, O 22%"}, {"frequency_cm-1": 99, "symmetry": "Bu", "allowed_in": "infrared", "gruneisen_parameter": 1.7, "slope_cm-1_per_GPa": 2.4, "kinetic_energy_and_motion": "Cu 49%, Mo 46%"}, {"frequency_cm-1": 121, "symmetry": "Au", "allowed_in": "infrared", "gruneisen_parameter": -0.5, "slope_cm-1_per_GPa": -0.8, "kinetic_energy_and_motion": "Cu 46%, O 28%, F 26%"}, {"frequency_cm-1": 140, "symmetry": "Ag", "allowed_in": "Raman", "gruneisen_parameter": 1.6, "slope_cm-1_per_GPa": 3.1, "kinetic_energy_and_motion": "Mo 44%, F 29%, O 27%"}, {"frequency_cm-1": 151, "symmetry": "Bu", "allowed_in": "infrared", "gruneisen_parameter": 1.2, "slope_cm-1_per_GPa": 2.4, "kinetic_energy_and_motion": "Cu 59%, F 22%"}, {"frequency_cm-1": 161, "symmetry": "Bg", "allowed_in": "Raman", "gruneisen_parameter": 1.5, "slope_cm-1_per_GPa": 3.3, "kinetic_energy_and_motion": "F 41%, Mo 38%, O 21%"}, {"frequency_cm-1": 184, "symmetry": "Au", "allowed_in": "infrared", "gruneisen_parameter": -0.51, "slope_cm-1_per_GPa": -1.3, "kinetic_energy_and_motion": "Cu 42%, F 31%, O 19%"}, {"frequency_cm-1": 189, "symmetry": "Ag", "allowed_in": "Raman", "gruneisen_parameter": 2.38, "slope_cm-1_per_GPa": 6.2, "kinetic_energy_and_motion": "F 60%, O 26%"}, {"frequency_cm-1": 215, "symmetry": "Au", "allowed_in": "infrared", "gruneisen_parameter": 0.64, "slope_cm-1_per_GPa": 1.9, "kinetic_energy_and_motion": "F 61%, Cu 21%"}, {"frequency_cm-1": 215, "symmetry": "Bg", "allowed_in": "Raman", "gruneisen_parameter": -0.04, "slope_cm-1_per_GPa": -0.1, "kinetic_energy_and_motion": "O 81%, F 18%"}, {"frequency_cm-1": 220, "symmetry": "Bu", "allowed_in": "infrared", "gruneisen_parameter": 0.81, "slope_cm-1_per_GPa": 2.5, "kinetic_energy_and_motion": "F 73%"}, {"frequency_cm-1": 246, "symmetry": "Au", "allowed_in": "infrared", "gruneisen_parameter": 0.51, "slope_cm-1_per_GPa": 1.7, "kinetic_energy_and_motion": "O 62%, F 29%"}, {"frequency_cm-1": 249, "symmetry": "Ag", "allowed_in": "Raman", "gruneisen_parameter": 0.87, "slope_cm-1_per_GPa": 3.0, "kinetic_energy_and_motion": "F 49%, O 42%"}, {"frequency_cm-1": 279, "symmetry": "Bg", "allowed_in": "Raman", "gruneisen_parameter": 0.36, "slope_cm-1_per_GPa": 1.4, "kinetic_energy_and_motion": "O 70%, F 30%"}, {"frequency_cm-1": 284, "symmetry": "Bu", "allowed_in": "infrared", "gruneisen_parameter": 0.67, "slope_cm-1_per_GPa": 2.6, "kinetic_energy_and_motion": "O 57%, Cu 26%"}, {"frequency_cm-1": 287, "symmetry": "Au", "allowed_in": "infrared", "gruneisen_parameter": -0.09, "slope_cm-1_per_GPa": -0.4, "kinetic_energy_and_motion": "O 88%"}, {"frequency_cm-1": 294, "symmetry": "Bu", "allowed_in": "infrared", "gruneisen_parameter": 1.09, "slope_cm-1_per_GPa": 4.4, "kinetic_energy_and_motion": "Cu 45%, F 40%, O 15%"}, {"frequency_cm-1": 295, "symmetry": "Ag", "allowed_in": "Raman", "gruneisen_parameter": 0.69, "slope_cm-1_per_GPa": 2.8, "kinetic_energy_and_motion": "O 51%, F 47%"}, {"frequency_cm-1": 306, "symmetry": "Bg", "allowed_in": "Raman", "gruneisen_parameter": 1.17, "slope_cm-1_per_GPa": 4.9, "kinetic_energy_and_motion": "F 74%, O 21%"}, {"frequency_cm-1": 322, "symmetry": "Au", "allowed_in": "infrared", "gruneisen_parameter": 1.23, "slope_cm-1_per_GPa": 5.4, "kinetic_energy_and_motion": "F 44%, Cu 34%, O 18%"}, {"frequency_cm-1": 327, "symmetry": "Bu", "allowed_in": "infrared", "gruneisen_parameter": 1.07, "slope_cm-1_per_GPa": 4.8, "kinetic_energy_and_motion": "O 38%, F 32%, Cu 21%"}, {"frequency_cm-1": 348, "symmetry": "Bg", "allowed_in": "Raman", "gruneisen_parameter": 0.47, "slope_cm-1_per_GPa": 2.2, "kinetic_energy_and_motion": "O 58%, Mo 21%, F 21%"}, {"frequency_cm-1": 367, "symmetry": "Au", "allowed_in": "infrared", "gruneisen_parameter": 0.61, "slope_cm-1_per_GPa": 3.0, "kinetic_energy_and_motion": "O 33%, Cu 30%, Mo 24%"}, {"frequency_cm-1": 383, "symmetry": "Ag", "allowed_in": "Raman", "gruneisen_parameter": 0.24, "slope_cm-1_per_GPa": 1.3, "kinetic_energy_and_motion": "O 85%, F 15%"}, {"frequency_cm-1": 391, "symmetry": "Bu", "allowed_in": "infrared", "gruneisen_parameter": 0.41, "slope_cm-1_per_GPa": 2.2, "kinetic_energy_and_motion": "O 80%"}, {"frequency_cm-1": 394, "symmetry": "Ag", "allowed_in": "Raman", "gruneisen_parameter": 0.65, "slope_cm-1_per_GPa": 3.5, "kinetic_energy_and_motion": "O 49%, Mo 37%"}, {"frequency_cm-1": 405, "symmetry": "Bu", "allowed_in": "infrared", "gruneisen_parameter": 0.2, "slope_cm-1_per_GPa": 1.1, "kinetic_energy_and_motion": "O 56%, Mo 32%"}, {"frequency_cm-1": 447, "symmetry": "Bg", "allowed_in": "Raman", "gruneisen_parameter": 0.87, "slope_cm-1_per_GPa": 5.3, "kinetic_energy_and_motion": "F 82%, O 16%"}, {"frequency_cm-1": 451, "symmetry": "Ag", "allowed_in": "Raman", "gruneisen_parameter": 1.08, "slope_cm-1_per_GPa": 6.7, "kinetic_energy_and_motion": "F 73%, O 27%"}, {"frequency_cm-1": 456, "symmetry": "Au", "allowed_in": "infrared", "gruneisen_parameter": 0.16, "slope_cm-1_per_GPa": 1.0, "kinetic_energy_and_motion": "F 68%, Cu 18%"}, {"frequency_cm-1": 475, "symmetry": "Bu", "allowed_in": "infrared", "gruneisen_parameter": 0.2, "slope_cm-1_per_GPa": 1.3, "kinetic_energy_and_motion": "F 63%, O 22%"}, {"frequency_cm-1": 554, "symmetry": "Ag", "allowed_in": "Raman", "gruneisen_parameter": 1.42, "slope_cm-1_per_GPa": 10.7, "kinetic_energy_and_motion": "O 90%; stretches Mo–O"}, {"frequency_cm-1": 556, "symmetry": "Bu", "allowed_in": "infrared", "gruneisen_parameter": 1.38, "slope_cm-1_per_GPa": 10.5, "kinetic_energy_and_motion": "O 85%; stretches Mo–O"}, {"frequency_cm-1": 893, "symmetry": "Au", "allowed_in": "infrared", "gruneisen_parameter": 0.42, "slope_cm-1_per_GPa": 5.1, "kinetic_energy_and_motion": "O 87%; stretches Mo–O"}, {"frequency_cm-1": 965, "symmetry": "Ag", "allowed_in": "Raman", "gruneisen_parameter": 0.31, "slope_cm-1_per_GPa": 4.1, "kinetic_energy_and_motion": "O 92%; stretches Mo–O"}, {"frequency_cm-1": 972, "symmetry": "Bg", "allowed_in": "Raman", "gruneisen_parameter": 0.35, "slope_cm-1_per_GPa": 4.7, "kinetic_energy_and_motion": "O 84%, Mo 15%; stretches Mo–O"}, {"frequency_cm-1": 978, "symmetry": "Bu", "allowed_in": "infrared", "gruneisen_parameter": 0.33, "slope_cm-1_per_GPa": 4.5, "kinetic_energy_and_motion": "O 91%; stretches Mo–O"}], "bulk_modulus_GPa": 73, "percent_change_of_axes_for_1_percent_of_volume": {"a": 0.18, "b": 0.53, "c": 0.2}}, "structure": {"cell": {"a": 3.656, "b": 9.633, "c": 5.223, "beta": 105.74}, "sites": [["Cu", "2a", 0, 0, 0], ["Mo", "2e", 0.2147, 0.25, 0.5277], ["O", "2e", 0.7442, 0.25, 0.6191], ["O", "4f", 0.1247, 0.1106, 0.3097], ["F", "4f", 0.3402, 0.1085, 0.8577]], "relaxed_in": "r²SCAN", "starting_structure": "a calculated one from the Open Quantum Materials Database"}, "ground_state": {"method": "r²SCAN", "program": "dft", "energy_above_hull_meV_per_atom": 0, "magnetic_order": "antiferromagnetic"}, "notes_on_the_results": {"notes": ["In its harmonic spectrum, by frozen waves, a mode at Γ or on the zone's boundary is too soft, beside the calculation's noise, to be sure of its frequency or that it's real.", "The remaining notes are on the crystal's structure and ground state.", "Without a U, the gap in r²SCAN of a compound with moments on an open d shell can be several times too narrow."]}, "run_times": {"this_property": ["r²SCAN relaxation in a fixed cell, 9 runs (28 atoms, 108 k-points, spin-polarised): from 42 s (4 steps) to 82 s (6 steps) on 16 vCPUs (AMD EPYC), summing to 8.8 min.", "r²SCAN finite-difference Γ-point phonons with their ground state, 3 runs (28 atoms, 40 k-points, spin-polarised): 3.4 to 10 min each on 16 vCPUs, summing to 20 min.", "Together these used 7.8 vCPU-hours."]}}